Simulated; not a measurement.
{"formula": "Mg2In3Sn3", "space_group": "Pmmm", "property": "surface energy and work function", "of": {"face": "(1 1 2)", "termination": "Mg2In3Sn3, with Mg2In3Sn3 at 2.67 Å beneath it as cut"}, "method": {"name": "r²SCAN on a slab", "program": "dft", "known_error": "In our r²SCAN tests, work functions were 0.2 eV too low on average and up to 0.7 (37 faces of 16 crystals), and five elements' mean surface energies within 21% of measurement; compounds' are untested."}, "notes": ["The surface stress is rough: in our test on one face of a metal, it went from 0.8 to 1.9 N/m with the mesh and the thickness.", "The cut breaks 10.7 In–Sn (3.16 to 3.38 Å), 8.0 Mg–In (3.35 to 3.38 Å), 8.0 Mg–Sn (3.14 to 3.36 Å), 2.7 In–In (3.13 Å) and 2.7 Sn–Sn (3.38 Å) bonds per nm², for the two new faces together.", "The slab is bare and stoichiometric. A learned potential (PET-OMat) chose its cut and starting positions, from which r²SCAN relaxed it. A reconstruction may have been missed, and no other thickness was tried.", "The values leave out spin–orbit coupling.", "The remaining notes are on the crystal's structure and ground state.", "r²SCAN puts grey tin, the reference for Sn, about 0.1 eV per atom too far below white tin, the metal (against the real difference in Mehl et al., arXiv:2010.07168). So a metal's formation energy can be about 0.1 eV too high for each Sn atom, as our fit to measured intermetallics also finds, with a wide scatter. That changes its energy above the hull only where elemental Sn is a competing phase."], "caution": "Some of these results are doubtful; see the notes after them.", "structure": {"cell": {"a": 4.48, "b": 5.054, "c": 8.83}, "sites": [["Mg", "2q", 0, 0, 0.2495], ["In", "1e", 0, 0.5, 0], ["In", "2t", 0.5, 0.5, 0.2479], ["Sn", "1b", 0.5, 0, 0], ["Sn", "1d", 0.5, 0, 0.5], ["Sn", "1g", 0, 0.5, 0.5]], "relaxed_in": "r²SCAN", "starting_structure": "a calculated one from the Alexandria database", "slab": {"atoms": 40, "thickness_A": 13.3, "surface_cell": {"a": 6.75, "b": 11.12, "gamma": 94.2}}}, "values": {"surface_energy_J_per_m2": 0.38, "work_function_eV": 3.96, "tensile_surface_stress_averaged_over_directions_N_per_m": 1.0, "outer_atoms_move_out_from_slab_middle_A": {"In": {"least": 0.03, "greatest": 0.19}, "Mg": -0.19, "Sn": -0.06}}, "ground_state": {"method": "r²SCAN", "program": "dft", "energy_above_hull_meV_per_atom": 106, "magnetic_order": "none"}, "notes_on_the_results": {"notes": ["The atoms of so soft a crystal can stay where the learned potential left them, with forces under the limit, so the outer atoms' moves are unsure."]}, "run_times": {"this_property": ["The learned potential PET-OMat, first guess at the structure, which DFT may not use (8 atoms): 13 s on 4 vCPUs (AMD EPYC).", "The learned potential PET-OMat, screening and relaxations of candidate slabs, 3 runs (at most 112 atoms): from 20 s (1 face) to 3.1 min (12 faces) on 16 vCPUs (AMD EPYC), summing to 4.0 min.", "r²SCAN relaxation in a fixed cell, 6 runs (cell with vacuum): from 15 s (16 atoms, 72 k-points, 4 steps) to 2.1 min (40 atoms, 24 k-points, 7 steps) on 16 vCPUs, summing to 6.3 min.", "r²SCAN single point, 10 runs: from 8 s (8 atoms, 1,183 k-points) to 2.0 min (40 atoms, 40 k-points, cell with vacuum) on 16 vCPUs, summing to 8.2 min.", "Together these used 4.9 vCPU-hours.", "These runs were for 6 cuts of its faces together."]}}